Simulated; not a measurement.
{"formula": "C20H8Cl2N4O4", "space_group": "P2_1/c", "property": "orbital make-up of the electronic states", "method": {"name": "r²SCAN+rVV10, with Löwdin's projections of the states", "program": "our DFT code", "known_error": "In our tests on 61 crystals, our DFT code and VASP agreed within 0.05 eV on a centre and 1 point on a share nine times in ten, but another choice of orbitals often changes a share by 10 to 60% of itself, and typically moves a centre by 0.1 eV, or by 0.3 for an early metal's d and 0.7 for a metal's p."}, "notes": ["Our DFT code projects the states on free atoms' orbitals, made orthogonal by Löwdin's method, and our own script averages over energy, so counts and shares are approximate.", "A shell's centre is the mean energy of the middle 80% of its filled states, over all its element's atoms, and its marks are the means around their 10% and 90% points. Its count includes its share of the bonds, so a formally empty shell has one too.", "Energies are from the valence-band top, and states are counted down to −12 eV. A shell may have gaps between its marks, so its centre is a mean and needn't be a level. Weight in a distant band can pull a mark far out, and the centre too.", "The shares of the highest filled and the lowest empty state are means over any states that are degenerate with them. Those within 0.3 eV can differ, since a flatter band nearby can outweigh that state.", "The rest of the states lies in shells that aren't named, such as most elements' outer s, or in no orbital, as between the atoms.", "The remaining notes are on the crystal's structure and ground state.", "In a crystal of molecules, the gap in r²SCAN+rVV10 was typically 35 to 45% narrower than by G₀W₀ in our tests."], "caution": "Some of these results are doubtful; see the notes after them.", "structure": {"cell": {"a": 7.938, "b": 7.52, "c": 13.46, "beta": 93.8}, "sites": [["C", "4e", 0.0268, 0.2235, 0.1413], ["C", "4e", 0.0738, 0.0984, 0.6317], ["C", "4e", 0.1377, 0.1087, 0.1947], ["C", "4e", 0.1617, 0.0221, 0.9249], ["C", "4e", 0.2285, 0.0496, 0.6779], ["C", "4e", 0.2729, 0.7352, 0.9268], ["C", "4e", 0.2903, 0.1747, 0.2344], ["C", "4e", 0.3391, 0.0305, 0.9648], ["C", "4e", 0.4057, 0.6408, 0.4663], ["C", "4e", 0.4304, 0.1784, 0.9981], ["H", "4e", -0.0061, 0.0011, 0.5931], ["H", "4e", 0.1071, 0.5292, 0.7048], ["H", "4e", 0.3795, 0.087, 0.2744], ["H", "4e", 0.3789, 0.188, 0.4948], ["O", "4e", 0.0616, 0.1427, 0.9165], ["O", "4e", 0.2822, 0.576, 0.9177], ["N", "4e", 0.1285, 0.6593, 0.4007], ["N", "4e", 0.3371, 0.1552, 0.7272], ["Cl", "4e", 0.289, 0.6731, 0.1731]], "relaxed_in": "r²SCAN+rVV10", "starting_structure": "a measured one from the Crystallography Open Database"}, "values": {"filled_shells": {"C 2p": {"electrons_per_atom": 2.5, "centre_eV": -4.88, "lower_mark_eV": -9.4, "upper_mark_eV": -0.7}, "H 1s": {"electrons_per_atom": 0.7, "centre_eV": -5.45, "lower_mark_eV": -9.3, "upper_mark_eV": -2.8}, "O 2p": {"electrons_per_atom": 4.6, "centre_eV": -3.32, "lower_mark_eV": -6.5, "upper_mark_eV": -0.6}, "N 2p": {"electrons_per_atom": 3.6, "centre_eV": -4.37, "lower_mark_eV": -10.5, "upper_mark_eV": -0.3}, "Cl 3p": {"electrons_per_atom": 5.1, "centre_eV": -2.44, "lower_mark_eV": -5.8, "upper_mark_eV": -0.7}}, "shares_within_0.3_eV_of_the_valence_band_top_percent": {"C 2p": 57, "N 2p": 19, "Cl 3p": 14, "O 2p": 6, "H 1s": 1, "the rest": 3}, "shares_within_0.3_eV_of_the_conduction_band_bottom_percent": {"C 2p": 67, "O 2p": 30, "the rest": 2}, "shares_of_the_highest_filled_state_percent": {"C 2p": 66, "Cl 3p": 16, "N 2p": 15, "O 2p": 2, "the rest": 1}, "shares_of_the_lowest_empty_state_percent": {"C 2p": 68, "O 2p": 30, "the rest": 2}}, "ground_state": {"method": "r²SCAN+rVV10", "program": "our DFT code", "energy_above_hull_meV_per_atom": 281, "magnetic_order": "none"}, "notes_on_the_results": {"notes": ["What a shell has below the lowest energy that is counted, as in the 2s bands of N, O and F, is left out, so its count can be short. That limit may run through a band here, so the marks and centres of N 2p may depend on it.", "The remaining notes are on the crystal's structure and ground state.", "Its volume ends 6% smaller and its cell's c ends 6% shorter than in the measured structure from which it began. The calculation leaves out thermal and zero-point expansion."]}, "run_times": {"this_property": ["Our DFT code, r²SCAN+rVV10 single point with density of states (76 atoms, 48 k-points, 280-point k-mesh for the density of states): 6.0 min on 16 vCPUs (Intel Xeon)."]}}